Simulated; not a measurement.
{"formula": "ReTcO6", "space_group": "Fm-3m", "property": "electric field gradients and quadrupole couplings", "method": {"name": "r²SCAN", "program": "dft", "known_error": "In our tests on 74 crystals, 83 quadrupole couplings of various elements lay typically 10% from the measured ones, and within 25% four times in five, though small ones can be far off."}, "notes": ["The gradients are for atoms at rest. Vzz is the tensor's principal value of largest size. A coupling is the size of eQVzz/h, for the isotope's tabulated quadrupole moment Q (Stone, IAEA, INDC(NDS)-0833, 2021).", "Spin–orbit coupling is left out, which can move the gradients at and beside Re. In our tests it moved some heavy elements' by next to nothing, and Bi's in Bi₂Se₃ by over half."], "structure": {"cell": {"a": 7.481}, "sites": [["Re", "4a", 0, 0, 0], ["Tc", "4b", 0.5, 0.5, 0.5], ["O", "24e", 0.2491, 0, 0]], "relaxed_in": "r²SCAN", "starting_structure": "a calculated one from the Open Quantum Materials Database"}, "values": {"sites": {"Re": {"Vzz_1e21_V_per_m2": 0.0}, "Tc": {"Vzz_1e21_V_per_m2": 0.0}, "O": {"Vzz_1e21_V_per_m2": 4.59, "asymmetry": 0.0, "Vzz_axis": "along ⟨100⟩ (along its bonds to Re and Tc)", "isotope": "17O", "quadrupole_coupling_size_MHz": 2.84, "highest_NQR_line_MHz": 0.853}}}, "ground_state": {"method": "r²SCAN", "program": "dft", "energy_above_hull_meV_per_atom": 4, "magnetic_order": "none"}, "notes_on_the_results": {"notes": ["Among the atoms of O, Vzz lies along 3 different directions.", "By Löwdin's projections, O's p orbital along the axis of Vzz holds 1.54 electrons, and the two across it 1.63 each on average. These counts move charge from anions to cations, so they compare only between sites with like neighbours, and to about 0.03 electron. In our tests an imbalance of under 0.2 electron followed the gradient poorly."]}, "run_times": {"this_property": ["r²SCAN single point with electric field gradients, 2 runs (8 atoms): 6 s (12×12×12 k-mesh) and 13 s (16×16×16 k-mesh) on 4 vCPUs.", "r²SCAN single point (8 atoms, 1,024 k-points): 7 s on 4 vCPUs (Intel Xeon).", "Together these used 1.7 vCPU-minutes."]}}